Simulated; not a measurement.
{"formula": "ZnSnF6", "space_group": "R-3", "property": "point defect", "of": {"defect": "F vacancy"}, "method": {"name": "HSE06 supercell at one k-point, with the atoms held where r²SCAN left them after a search in PBEsol, and corrected for its size", "program": "VASP 6.6.1, with our DFT code for the band gap and the permittivities, and pydefect 0.10.1 for the correction", "known_error": "Seven anion vacancies' levels were 0.5 eV from measured ones on average."}, "notes": ["Charges from +1 to −1 were calculated, in a supercell of 64 atoms whose images lie 10.3 Å apart. There, at one mean-value k-point, away from Γ, VASP relaxed seven defect structures with PBEsol, and then, with r²SCAN, the best at each charge that the defect held. A relaxation stops, often at its first step in the second functional, once it is predicted to gain under 4 meV more in the first or 8 meV in the second, and that gain is counted. One that runs out of steps may have up to 50 meV left. The size correction (after Kumagai and Oba) uses a static permittivity of 5.7 to 6.4 by axis.", "VASP then ran HSE06 on three of the defect's structures and on the perfect cell, with the atoms held. Those are the states that were stable in r²SCAN or might become so, and the hybrid hasn't tested any other charge. The valence-band top is the perfect cell's highest level, moved by r²SCAN's step from its k-point to the true top, and the gap of 6.4 eV is HSE06's by our DFT code. These values leave out spin–orbit coupling, which hardly changes the ground state's gap.", "The remaining notes are on the crystal's structure and ground state.", "The gap of a halide in r²SCAN is typically 25 to 35% too narrow, by our tests."], "caution": "Some of these results are doubtful; see the notes after them.", "structure": {"cell": {"a": 5.137, "c": 13.936}, "sites": [["Zn", "3a", 0, 0, 0], ["Sn", "3b", 0, 0, 0.5], ["F", "18f", 0.0037, 0.373, 0.2488]], "relaxed_in": "r²SCAN", "starting_structure": "a calculated one from the Materials Project"}, "values": {"host_band_gap_eV": 6.36, "stable_charges": [1, 0, -1], "transition_levels": [{"charges": "+1/0", "above_valence_band_eV": 4.76, "below_conduction_band_eV": 1.6}, {"charges": "0/-1", "above_valence_band_eV": 4.91, "below_conduction_band_eV": 1.44}]}, "ground_state": {"method": "r²SCAN", "program": "our DFT code", "energy_above_hull_meV_per_atom": 0, "magnetic_order": "none"}, "notes_on_the_results": {"notes": ["As the Fermi level rises through the gap, the defect's charge goes from +1 to 0, then −1. (+1/0) lies 4.76 eV above the valence-band top and 1.60 eV below the conduction-band bottom. (0/−1) lies 4.91 eV above the valence-band top and 1.44 eV below the conduction-band bottom.", "Counting from the valence-band top, the study from r²SCAN's energies, in the same gap, has (+1/0) at 4.61 eV; (0/−1) at 4.91 eV.", "At a charge of +1, its nearest Sn (at first 1.97 Å away) moves about 0.3 Å outwards, and its nearest Zn (at first 2.02 Å away) moves about 0.25 Å outwards. At a charge of 0, with one unpaired electron and 56% of the atoms' spin on one Sn, its nearest Sn (at first 1.97 Å away) moves about 0.15 Å inwards, and its nearest Zn (at first 2.02 Å away) moves about 0.25 Å outwards. At a charge of −1, its nearest Sn (at first 1.97 Å away) moves about 0.4 Å inwards, and its nearest Zn (at first 2.02 Å away) moves about 0.65 Å inwards.", "The charge 0 is stable by only 0.08 eV, which is within this method's error, so it may not be stable at all. HSE06 often makes so wide a gap too narrow, by a few tenths of an eV or, in the widest, by over 2 eV, so levels may lie further from one edge or both than is given, and one just inside the true gap may be missed."]}, "run_times": {"this_property": ["Our DFT code, r²SCAN single point (8 atoms, 98 k-points): 6 s on 4 vCPUs (AMD EPYC).", "Our DFT code, HSE06 single point (8 atoms, 4×4×4 k-mesh): 11 s on 16 vCPUs (AMD EPYC).", "Our DFT code, r²SCAN single point with band energies (8 atoms, 6×6×6 k-mesh, bands at 4 k-points): 7 s on 4 vCPUs (AMD EPYC).", "Our DFT code, r²SCAN DFPT Γ-point phonons, permittivity and Born charges with their ground state (8 atoms, 98 k-points, further k-points of its own for the field's response): 11 s on 16 vCPUs (AMD EPYC).", "pydefect, finite-size charge corrections, 8 runs: 2 s each on 4 vCPUs, summing to 16 s.", "Its runs, timed or not, include those on the perfect crystal, and the semilocal search for the defect's structures."]}}